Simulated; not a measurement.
{"material": "amorphous SiO₂/largely crystalline HfO₂ with an oxide layer of 50% Gd and 50% Yb", "family": "dipole layers between amorphous silica and largely crystalline hafnia", "design": {"dopant": "Gd", "codopant": "Yb", "share": 50}, "added_cations_1e14_per_cm2": {"Gd": 3.63, "Yb": 3.63}, "method": "Learned potentials made this structure. NEP89 quenched the two films, and PET-MAD relaxed them, and then, with every mass set to 25 u, melted the middle of the stack at 5000 K, held it at 3200 K for 4.5 ps, cooled it to 1400 K in 9 ps and then to 100 K, and relaxed it. r²SCAN in VASP at 420 eV (PAW, Γ point, dipole correction) then relaxed it for up to 12 steps, towards 0.12 eV/Å. Atoms tagged 0 stayed where the potentials put them, and those tagged 2 moved as one body. A threshold shift is the vacuum step of a blank, which is the same stack with a layer of HfO₂, less this stack's. The learned potential is poor for open 4f shells, so it melted Y in place of Gd, and only the DFT relaxation tells the two apart. There Gd is trivalent, with its 4f electrons held in the core, so their levels are left out of the gap. The learned potential is poor for open 4f shells, so it melted Lu in place of Yb, and only the DFT relaxation tells the two apart. There Yb is trivalent, with its 4f electrons held in the core, so their levels are left out of the gap. Our DFT code has no PAW file of Eu, Gd or Yb with 4f in the core, so VASP calculated these cells. The undoped ones are our DFT code's.", "check_against_measurements": "This method missed its check: for six elements, differences between mean shifts were 0.32 V off, where 0.25 was allowed and predicting no change gives 0.44. That supports a large change's direction, and not its size. The other quantities are unchecked. Measured with Gd alone, in other stacks: about −0.35 V from a cap of unknown dose, though +0.11 V without the gate's silicon overlayer (Caraveo-Frescas et al., Applied Physics Letters, 2012). No measured shift was compared for Yb.", "limits": "There is no silicon channel, gate metal or fixed charge, and the layer was put at the interface by hand. The potentials have no explicit long-range electrostatics. PET-MAD's energies favour large dipoles more than r²SCAN's do, so it probably exaggerates differences between layers. The slab's free faces can set its gap. The melt's height is fixed by an assumed volume for each oxide, which the added thickness mostly repeats.", "note": "This is one small glass. Its step scatters from glass to glass by 0.6 to 1.2 V, depending on the layer, so only the mean of many is a prediction. A state's shares are of its weight inside VASP's PAW spheres, and another division would give other shares.", "zero_of_the_shifts": "The blank only adds HfO₂ to HfO₂, which should shift nothing, yet its vacuum step lies 0.26 ± 0.05 V from that of the stack with no layer, for an unknown cause. So the zero of these shifts is unsure by about that much, and those from the blank were mostly more negative than the measured ones.", "threshold_shift_of_all_cells_V": {"mean": -0.424, "standard_error": 0.083, "cells": 128, "mean_from_the_stack_with_no_layer": -0.159}, "r2SCAN": {"vacuum_step_hafnia_less_silica_eV": -0.418, "slab_gap_eV": 3.939, "highest_filled_state_shares": {"O": 0.95, "Si": 0.0, "Hf": 0.04, "Yb": 0.01, "Gd": 0.0}, "lowest_empty_state_shares": {"O": 0.19, "Si": 0.02, "Hf": 0.47, "Yb": 0.1, "Gd": 0.21}, "threshold_shift_V": -0.637, "largest_force_left_eV_per_angstrom": 0.135, "dopants": {"Gd": {"effective_coordination_number": 5.51, "oxygen_bond_angstrom": 2.299, "share_of_its_oxygens_on_Si": 0.43, "share_of_its_oxygens_on_Hf": 0.62}, "Yb": {"effective_coordination_number": 5.76, "oxygen_bond_angstrom": 2.224, "share_of_its_oxygens_on_Si": 0.21, "share_of_its_oxygens_on_Hf": 0.83}}, "Si_O_Si_bridges": 40, "oxygens_on_one_Si": 16, "O_O_bonds": 0}, "structure_from_the_learned_potentials": {"cell_angstrom": [10.5, 10.5, 29.0], "elements": "O Si O O O Si Si Si Si O O Si O O Si O O Si O O O Si O O O O O Si Si Si O O O O O Si O Si O Si O O O Si Si O O O Si Si O O Si O Si O O O O O O Si O O Si O O O O O O Si Hf O O Hf O Hf O Hf O O Hf O Hf O O O O O Hf Hf Hf O O Hf O O O Hf O Hf O Hf O O O O Hf Hf Hf Hf O Hf O O O Hf O O O O O Hf O Hf O O O O Hf O O O O Hf O O O O O Hf O O O O O Yb Gd O O Gd O Yb Gd Gd O O Yb Yb O O O O", "tags": "00010110100001111010110111100011010001011100000110011110100001100101011122221121112222111111222122112222111122111222211221212211111221112122221111111111111111111111", "positions_angstrom": [[9.705, 2.914, 5.344], [5.353, 4.503, 6.755], [2.316, 9.972, 5.869], [6.242, 3.329, 10.537], [0.91, 6.389, 7.684], [0.433, 4.584, 16.331], [4.446, 2.232, 13.914], [0.956, 6.766, 6.085], [2.521, 8.596, 10.805], [6.154, 0.969, 7.95], [7.594, 1.298, 5.782], [10.492, 2.656, 8.494], [0.578, 3.699, 7.399], [6.891, 8.436, 10.228], [4.773, 2.697, 10.931], [1.69, 7.486, 9.945], [2.371, 10.041, 10.085], [9.18, 1.547, 6.121], [5.407, 10.334, 10.271], [6.654, 5.392, 6.375], [2.462, 5.897, 12.212], [5.582, 8.967, 11.082], [1.204, 1.643, 8.872], [0.128, 0.742, 14.9], [7.591, 6.185, 12.988], [4.87, 1.928, 12.351], [9.347, 4.47, 12.051], [7.882, 5.614, 7.381], [3.874, 9.891, 6.405], [2.011, 6.292, 8.87], [1.638, 8.671, 12.17], [6.401, 5.994, 10.154], [5.508, 2.968, 6.238], [2.024, 4.926, 9.688], [10.183, 0.298, 5.771], [0.75, 9.684, 6.334], [4.953, 0.424, 5.703], [7.543, 7.074, 9.696], [9.308, 1.839, 7.719], [2.399, 4.633, 11.265], [10.277, 10.309, 10.26], [3.868, 3.988, 11.206], [0.666, 5.363, 5.262], [6.073, 1.426, 6.385], [3.725, 6.947, 6.568], [9.153, 5.271, 6.536], [5.13, 4.514, 8.376], [1.32, 3.531, 11.764], [10.253, 3.233, 11.523], [10.303, 4.247, 6.078], [4.221, 5.457, 6.11], [9.927, 3.159, 9.933], [1.027, 0.077, 9.301], [8.956, 10.028, 13.17], [6.323, 4.521, 9.471], [3.804, 10.355, 7.969], [9.933, 1.926, 12.437], [2.442, 7.147, 5.632], [4.506, 8.368, 6.33], [0.769, 9.697, 7.967], [0.193, 8.203, 5.868], [8.974, 6.022, 12.23], [10.157, 6.893, 12.909], [7.91, 7.113, 8.031], [4.909, 0.551, 8.919], [4.114, 8.216, 10.999], [7.689, 4.542, 8.602], [4.266, 1.887, 9.63], [3.37, 6.848, 8.164], [2.986, 1.611, 14.243], [8.86, 6.839, 10.693], [9.532, 0.976, 13.686], [0.843, 6.62, 23.299], [0.835, 2.617, 21.731], [0.843, 5.143, 21.915], [4.341, 1.366, 23.312], [2.802, 6.242, 19.673], [3.763, 4.906, 15.861], [2.593, 5.469, 23.732], [0.958, 5.53, 19.645], [6.062, 3.911, 20.078], [5.77, 8.294, 15.479], [6.09, 4.029, 22.205], [6.093, 0.217, 23.738], [0.839, 1.362, 23.311], [7.839, 10.396, 21.917], [2.837, 9.042, 20.019], [2.357, 3.663, 19.969], [4.007, 0.066, 16.462], [9.843, 5.752, 16.034], [3.242, 10.347, 18.517], [1.078, 2.328, 18.831], [7.841, 6.618, 23.302], [4.338, 7.866, 21.724], [0.841, 10.398, 21.91], [6.248, 6.883, 17.323], [2.59, 2.659, 23.686], [7.836, 2.619, 21.726], [9.679, 2.223, 18.454], [9.05, 1.359, 16.607], [6.094, 7.908, 23.679], [7.84, 1.367, 23.31], [4.342, 10.394, 21.923], [2.591, 4.027, 22.21], [4.331, 1.508, 18.886], [4.446, 3.724, 17.412], [7.268, 0.141, 16.595], [7.678, 8.075, 17.938], [6.091, 9.28, 22.207], [9.59, 9.283, 22.196], [8.135, 4.632, 16.169], [3.771, 8.385, 16.142], [1.85, 1.696, 17.12], [4.342, 6.613, 23.307], [2.585, 7.911, 23.677], [9.583, 2.663, 23.688], [7.837, 7.868, 21.717], [4.308, 3.376, 19.416], [7.023, 1.278, 18.914], [9.592, 5.474, 23.729], [4.34, 5.142, 21.916], [6.178, 9.167, 20.109], [9.591, 7.914, 23.667], [4.285, 7.546, 19.713], [4.338, 2.615, 21.726], [2.59, 9.28, 22.202], [5.942, 6.507, 19.283], [9.181, 9.22, 20.063], [5.565, 1.449, 14.789], [4.618, 8.735, 18.066], [2.095, 0.426, 15.53], [9.592, 0.219, 23.727], [6.091, 5.467, 23.73], [9.605, 4.527, 20.114], [2.014, 9.235, 17.278], [7.641, 9.888, 18.9], [2.586, 0.217, 23.73], [3.698, 6.678, 14.66], [7.84, 5.146, 21.914], [0.843, 7.868, 21.713], [6.088, 2.66, 23.681], [9.589, 4.031, 22.211], [1.487, 0.524, 19.397], [4.164, 6.517, 17.099], [7.762, 5.349, 17.93], [5.971, 8.929, 12.658], [1.797, 4.866, 15.486], [1.715, 7.111, 13.681], [5.733, 6.844, 13.759], [6.446, 5.637, 15.617], [7.518, 2.873, 16.912], [6.836, 10.226, 14.465], [9.944, 3.318, 15.978], [5.702, 1.581, 17.035], [8.263, 6.765, 19.757], [9.937, 8.818, 11.643], [4.491, 3.815, 14.342], [0.956, 4.439, 17.892], [7.935, 3.143, 19.352], [0.425, 9.123, 18.831], [2.398, 9.005, 14.77], [10.399, 7.003, 19.003], [9.589, 10.23, 17.618], [8.292, 1.517, 14.57]]}, "structure_after_r2SCAN": {"cell_angstrom": [10.5, 10.5, 29.0], "elements": "O Si O O O Si Si Si Si O O Si O O Si O O Si O O O Si O O O O O Si Si Si O O O O O Si O Si O Si O O O Si Si O O O Si Si O O Si O Si O O O O O O Si O O Si O O O O O O Si Hf O O Hf O Hf O Hf O O Hf O Hf O O O O O Hf Hf Hf O O Hf O O O Hf O Hf O Hf O O O O Hf Hf Hf Hf O Hf O O O Hf O O O O O Hf O Hf O O O O Hf O O O O Hf O O O O O Hf O O O O O Yb Gd O O Gd O Yb Gd Gd O O Yb Yb O O O O", "tags": "00010110100001111010110111100011010001011100000110011110100001100101011122221121112222111111222122112222111122111222211221212211111221112122221111111111111111111111", "positions_angstrom": [[9.705, 2.914, 5.344], [5.353, 4.503, 6.755], [2.316, 9.972, 5.869], [6.232, 3.302, 10.528], [0.91, 6.389, 7.684], [0.248, 4.711, 16.151], [4.256, 2.261, 13.834], [0.956, 6.766, 6.085], [2.468, 8.59, 10.806], [6.154, 0.969, 7.95], [7.594, 1.298, 5.782], [10.492, 2.656, 8.494], [0.578, 3.699, 7.399], [6.797, 8.431, 10.108], [4.73, 2.716, 10.888], [1.661, 7.49, 9.919], [2.356, 10.038, 10.079], [9.18, 1.547, 6.121], [5.382, 10.364, 10.284], [6.654, 5.392, 6.375], [2.395, 5.922, 12.174], [5.535, 8.958, 11.018], [1.204, 1.643, 8.872], [-0.035, 0.801, 14.868], [7.555, 6.034, 13.085], [4.734, 1.931, 12.29], [9.373, 4.488, 12.015], [7.882, 5.614, 7.381], [3.874, 9.891, 6.405], [2.011, 6.292, 8.87], [1.565, 8.662, 12.148], [6.373, 5.976, 10.161], [5.508, 2.968, 6.238], [2.0, 4.922, 9.667], [10.183, 0.298, 5.771], [0.75, 9.684, 6.334], [4.953, 0.424, 5.703], [7.5, 7.064, 9.68], [9.308, 1.839, 7.719], [2.387, 4.646, 11.246], [10.255, 10.34, 10.239], [3.879, 4.052, 11.14], [0.666, 5.363, 5.262], [6.073, 1.426, 6.385], [3.725, 6.947, 6.568], [9.153, 5.271, 6.536], [5.13, 4.514, 8.376], [1.337, 3.51, 11.733], [10.263, 3.244, 11.499], [10.303, 4.247, 6.078], [4.221, 5.457, 6.11], [9.925, 3.181, 9.912], [1.02, 0.083, 9.3], [8.836, 10.09, 13.119], [6.319, 4.503, 9.475], [3.804, 10.355, 7.969], [9.898, 1.942, 12.384], [2.442, 7.147, 5.632], [4.506, 8.368, 6.33], [0.769, 9.697, 7.967], [0.193, 8.203, 5.868], [8.916, 6.001, 12.266], [10.075, 6.91, 12.918], [7.91, 7.113, 8.031], [4.909, 0.551, 8.919], [4.069, 8.21, 10.973], [7.689, 4.542, 8.602], [4.252, 1.902, 9.578], [3.37, 6.848, 8.164], [2.83, 1.561, 14.123], [8.76, 6.846, 10.741], [9.408, 1.04, 13.629], [0.651, 6.753, 23.104], [0.642, 2.75, 21.536], [0.65, 5.276, 21.72], [4.149, 1.499, 23.117], [2.618, 6.341, 19.524], [3.623, 5.0, 15.751], [2.4, 5.602, 23.537], [0.778, 5.65, 19.459], [5.887, 4.021, 19.896], [5.624, 8.346, 15.352], [5.898, 4.162, 22.01], [5.901, 0.35, 23.543], [0.647, 1.496, 23.116], [7.647, 10.529, 21.722], [2.613, 9.13, 19.844], [2.186, 3.784, 19.784], [3.871, 0.153, 16.344], [9.626, 5.848, 15.837], [3.112, 10.47, 18.395], [0.928, 2.468, 18.666], [7.649, 6.752, 23.107], [4.145, 7.999, 21.529], [0.649, 10.531, 21.715], [6.085, 6.913, 17.208], [2.397, 2.792, 23.491], [7.644, 2.752, 21.531], [9.533, 2.373, 18.293], [8.904, 1.468, 16.508], [5.901, 8.042, 23.484], [7.648, 1.5, 23.115], [4.15, 10.527, 21.728], [2.399, 4.16, 22.015], [4.202, 1.626, 18.732], [4.297, 3.832, 17.283], [7.123, 0.236, 16.503], [7.465, 8.177, 17.772], [5.898, 9.414, 22.012], [9.398, 9.416, 22.001], [7.936, 4.714, 15.939], [3.664, 8.478, 16.03], [1.706, 1.835, 16.969], [4.149, 6.746, 23.112], [2.392, 8.045, 23.482], [9.391, 2.796, 23.493], [7.644, 8.002, 21.522], [4.131, 3.478, 19.293], [6.916, 1.4, 18.758], [9.4, 5.607, 23.534], [4.148, 5.276, 21.721], [6.006, 9.309, 19.92], [9.399, 8.047, 23.472], [4.09, 7.636, 19.546], [4.145, 2.748, 21.532], [2.397, 9.413, 22.007], [5.762, 6.614, 19.149], [9.008, 9.295, 19.893], [5.423, 1.562, 14.716], [4.409, 8.836, 17.939], [1.92, 0.459, 15.477], [9.4, 0.352, 23.532], [5.899, 5.6, 23.535], [9.429, 4.673, 19.927], [1.83, 9.451, 17.152], [7.484, 9.995, 18.716], [2.394, 0.35, 23.536], [3.594, 6.742, 14.57], [7.648, 5.279, 21.719], [0.651, 8.001, 21.518], [5.896, 2.793, 23.486], [9.397, 4.164, 22.016], [1.39, 0.7, 19.265], [3.996, 6.62, 17.003], [7.584, 5.446, 17.712], [5.974, 8.909, 12.569], [1.626, 5.076, 15.334], [1.614, 7.097, 13.693], [5.6, 6.85, 13.618], [6.155, 5.637, 15.499], [7.369, 2.984, 16.755], [6.696, 10.295, 14.388], [9.789, 3.42, 15.798], [5.552, 1.709, 16.925], [8.118, 6.895, 19.592], [9.851, 8.845, 11.636], [4.21, 3.847, 14.226], [0.772, 4.566, 17.711], [7.771, 3.289, 19.158], [0.323, 9.259, 18.771], [2.23, 9.027, 14.717], [10.281, 7.138, 18.795], [9.446, 10.366, 17.539], [8.151, 1.618, 14.46]]}, "run_times": ["melt and quench of 2 cells with the learned potential PET-MAD, 64 runs (164 atoms): 2,868 to 4,470 s each on 4 vCPUs (AMD EPYC, Intel Xeon).", "r²SCAN relaxation in VASP, 128 runs (164 atoms): 917 to 5,126 s each on 16 vCPUs (AMD EPYC, Intel Xeon).", "HSE06 single point in VASP, 4 runs (164 atoms): 1,371 to 2,022 s each on 16 vCPUs (AMD EPYC, Intel Xeon)."]}